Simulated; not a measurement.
{"formula": "BeO", "space_group": "P6_3mc", "property": "the optical frequencies, with the atoms that move in each", "method": {"name": "lattice dynamics at Γ, starting from the crystal as relaxed in BLYP", "program": "our DFT code", "run_in": "BLYP", "as_run": ["Our DFT code calculated the vibrations at Γ by perturbation theory in BLYP, for the relaxed crystal."], "in_general": "The harmonic frequencies at the zone centre of the primitive cell are calculated in the ground state's own method and magnetic order, for a metal or an insulator. They leave out the longitudinal shift, anharmonicity and the rest of the zone, so they can't show that a crystal is stable. Against 15 or more crystals' measurements, r²SCAN's and HSE06's highest frequency was typically 2 or 3% off, more if soft. Our DFT code gives the force constants, or VASP the forces on displaced atoms, from which our own scripts take them. The scripts impose the crystal's symmetry and the acoustic sum rule, and find the modes."}, "notes": ["Our DFT code calculated the vibrations at Γ by perturbation theory in BLYP, for the relaxed crystal."], "values": {"lowest_optical_vibration_at_Γ_in_cm⁻¹": 337, "highest_vibration_at_Γ_without_the_longitudinal_shift_in_cm⁻¹": 864}, "structure": {"cell": {"a": 2.725, "c": 4.429}, "sites": [["Be", "2b", "1/3", "2/3", 0], ["O", "2b", "1/3", "2/3", 0.3778]], "relaxed_in": "BLYP", "starting_structure": "a measured one from the Crystallography Open Database"}, "notes_on_the_results": {"notes": ["Optical vibrations at Γ in cm⁻¹, each with the element that has the largest share of its kinetic energy: 337 (×2, 68% O), 641 (×2, 68% Be), 643 (64% Be), 686 (×2, 64% Be), 687 (90% O), 864 (90% Be). In a polar crystal these are the transverse frequencies.", "Each element's frequency in cm⁻¹, if one of its atoms moved in every primitive cell, all in step, with the other atoms held, as a root mean square over sites and directions: Be 608 and O 484. That leaves out the forces between an atom and its own copies, the nearest 2.7 Å away, so an atom that moved alone could be far faster. The root mean square of all the frequencies at Γ, with the three acoustic ones as zero, is 549 cm⁻¹."]}, "run_times": {"this_calculation": ["Our DFT code, BLYP DFPT Γ-point phonons with their ground state (4 atoms, 405 k-points): 3 s on 4 vCPUs (Intel Xeon)."]}}